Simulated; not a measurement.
{"formula": "AuGaSe2", "space_group": "Cc", "property": "lattice thermal conductivity", "of": {"temperature_K": 300}, "method": {"name": "the phonons' Boltzmann equation with three-phonon, four-phonon and isotope scattering, and wave-like tunnelling between branches, on forces from r²SCAN+rVV10", "program": "The DFT code, phono3py 4.13 and FourPhonon 1.3, with our own scripts for the force constants", "known_error": "In our test of r²SCAN near 300 K on 7 crystals with such strongly damped phonons, it was typically a factor of 1.4 from the measured value, and mostly too low."}, "notes": ["The crystal is taken as perfectly ordered, and any mixing of its elements on one kind of site, as in a solid solution, would usually lower the conductivity, and greatly if their masses differ widely.", "The conductivity is a mean over directions, for the perfect lattice as it is at 0 K, whether or not that survives to this temperature.", "The force constants were fitted to the forces in 178 randomly displaced supercells, with Born charges found by perturbation theory with r²SCAN.", "The strongest bonds set the cubic forces' share, which says little of a loosely held atom.", "The carriers' medians are weighted by the heat that each mode carries, and that of the free path needn't be the product of the other two. These medians follow whichever modes still carry the heat, so more scattering can raise them.", "Branches are counted from the lowest at each wavevector.", "The phonons' mesh has 1,386 wavevectors, and a listed mode's share of the heat is that of all its equivalent wavevectors together. The modes nearest Γ also stand for the longer waves that the mesh misses, so their shares, and those of the lowest frequencies, depend on the mesh. The four-phonon rates are sampled at random, so the lifetime and share of a mode that is scattered mostly that way can be far off.", "Tunnelling between branches is in the conductivity, and is left out of the shares of the heat and of the medians.", "An element's sites are numbered in the order in which the structure lists them.", "Wavevectors q are in the reciprocal axes of the conventional cell.", "The values leave out spin–orbit coupling.", "The remaining notes are on the crystal's structure and ground state.", "The gap in r²SCAN+rVV10 is typically 20 to 30% too narrow, by our tests."], "caution": "Some of these results are doubtful; see the notes after them.", "values": {"conductivity_W_per_m_K": 1.1, "conductivity_by_axis_W_per_m_K": {"a": 1.4, "b": 0.89, "c": 0.96}, "principal_conductivities_W_per_m_K": [0.89, 0.92, 1.6], "isotopically_pure_conductivity_W_per_m_K": 1.2, "conductivity_in_100_nm_grains_W_per_m_K": 0.8, "conductivity_by_axis_within_one_100_nm_grain_W_per_m_K": {"a": 1.0, "b": 0.58, "c": 0.72}, "frequency_below_which_heat_is_carried_in_100_nm_grains_cm-1": {"50%": 32, "90%": 159}, "percent_of_heat_by_the_lowest_three_branches_in_100_nm_grains": 52, "lattice_thermal_diffusivity_mm2_per_s": 0.69, "isochoric_heat_capacity_MJ_per_m3_K": 1.66, "heat_carriers": {"median_free_path_nm": 30, "median_speed_km_per_s": 1.4, "median_lifetime_ps": 22, "percent_of_heat_capacity_that_carries_half_the_heat": 0.54}, "frequency_below_which_heat_is_carried_cm-1": {"50%": 20, "90%": 104}, "percent_of_heat_by_frequency_cm-1": {"0 to 20": 47, "20 to 40": 19, "40 to 60": 7, "60 to 80": 8, "80 to 100": 8, "100 to 120": 3, "120 to 140": 0, "140 to 160": 1, "160 to 180": 1, "180 to 200": 3, "over 200": 2}, "percent_of_heat_by_branch": {"1": 29, "2": 18, "3": 19, "4": 2, "5": 2, "6": 2, "7 to 24": 29}, "modes_that_carry_the_most_heat": [{"branch": 3, "at": "q = (0, 0, 1/11)", "equivalent_wavevectors": 2, "frequency_cm-1": 14, "speed_km_per_s": 3.0, "lifetime_ps": 79, "percent_of_heat": 4.4}, {"branch": 1, "at": "q = (1/7, 1/9, 0)", "equivalent_wavevectors": 4, "frequency_cm-1": 10, "speed_km_per_s": 1.4, "lifetime_ps": 140, "percent_of_heat": 2.7}, {"branch": 3, "at": "q = (0, 1/9, 0)", "equivalent_wavevectors": 2, "frequency_cm-1": 10, "speed_km_per_s": 2.4, "lifetime_ps": 120, "percent_of_heat": 2.6}, {"branch": 3, "at": "q = (1/7, 0, −1/11)", "equivalent_wavevectors": 2, "frequency_cm-1": 17, "speed_km_per_s": 3.0, "lifetime_ps": 49, "percent_of_heat": 2.4}, {"branch": 1, "at": "q = (1/7, 0, 0)", "equivalent_wavevectors": 2, "frequency_cm-1": 8, "speed_km_per_s": 1.4, "lifetime_ps": 200, "percent_of_heat": 2.3}, {"branch": 3, "at": "q = (1/7, 1/9, −1/11)", "equivalent_wavevectors": 4, "frequency_cm-1": 20, "speed_km_per_s": 2.8, "lifetime_ps": 32, "percent_of_heat": 2.3}, {"branch": 1, "at": "q = (0, 1/9, 0)", "equivalent_wavevectors": 2, "frequency_cm-1": 6, "speed_km_per_s": 1.5, "lifetime_ps": 260, "percent_of_heat": 2.2}, {"branch": 3, "at": "q = (0, 1/9, 1/11)", "equivalent_wavevectors": 4, "frequency_cm-1": 20, "speed_km_per_s": 2.7, "lifetime_ps": 31, "percent_of_heat": 2.2}], "heat_capacity_weighted_anharmonic_linewidth_percent_of_frequency": 5.2, "that_linewidth_without_four_phonon_scattering_percent": 1.2, "cubic_forces_at_classical_thermal_displacements_percent_of_harmonic": 20, "four_phonon_percent_of_heat_carrying_phonons_scattering": 27, "tunnelling_percent_of_conductivity": 7}, "structure": {"cell": {"a": 9.032, "b": 8.814, "c": 6.415, "beta": 131.82}, "sites": [["Au", "4a", 0, 0.0166, 0], ["Ga", "4a", 0.0891, 0.3811, 0.4598], ["Se", "4a", 0.1682, 0.3662, 0.1684], ["Se", "4a", 0.2617, 0.1699, 0.794]], "relaxed_in": "r²SCAN+rVV10", "starting_structure": "a calculated one, made by putting other elements into a structure from the Materials Project or the Crystallography Open Database and relaxing it with the learned potential PET-OMat"}, "ground_state": {"method": "r²SCAN+rVV10", "program": "dft", "energy_above_hull_meV_per_atom": 43, "magnetic_order": "none"}, "notes_on_the_results": {"notes": ["The direction of the lowest principal value lies along b.", "The conductivity would be 82% higher without four-phonon scattering, and unchanged in the relaxation-time approximation. The rise without four-phonon scattering is more than those collisions' share suggests, partly since it rests on modes with little other scattering, which are sampled coarsely.", "Our own correction for the longest sound waves, which phono3py's mesh samples poorly, gives 13% of the conductivity.", "The grains' walls are taken to scatter every phonon. The conductivity in grains includes 0.08 W/(m K) of tunnelling, which was calculated again with the walls' scattering added to the modes' widths. The values by axis within one grain include tunnelling.", "Tunnelling isn't calculated again for the mean values without four-phonon scattering and with one isotope of each element, but is held at 0.08 W/(m K).", "By the fitted force constants, the lowest optical mode at Γ is 39 cm⁻¹, moving the atoms mostly along c, with 95% of its kinetic energy on Au; and the lowest mode of the waves that double the cell, at q = (1/2, 1/2, 1/2), is 29 cm⁻¹, with 69% of its kinetic energy on Au and 24% on Se (13% on Se2 and 10% on Se1). Under 40 cm⁻¹ the fit can be off by tens of cm⁻¹, and can hide a weak instability. A mode can be low because its atoms are heavy, so these shares needn't show which atom is held most loosely.", "At 300 K its phonons are strongly damped. Heat then also shifts their frequencies, which is left out, and can change the value by a third or more.", "A separate calculation of its harmonic spectrum, by frozen waves, found no imaginary mode at its own wavevectors."]}, "run_times": {"this_property": ["Drawing of randomly displaced supercells: 1 s on 4 vCPUs (AMD EPYC).", "r²SCAN+rVV10 single point, 136 runs: from 9 s (32 atoms, 9 k-points) to 35 s (40 atoms, 16 k-points) on 16 vCPUs, summing to 44 min.", "r²SCAN+rVV10 single point, 46 runs (24 atoms): from 19 s (9 k-points) to 54 s (12 k-points) on 4 vCPUs (Intel Xeon), summing to 29 min.", "r²SCAN DFPT permittivity and Born charges with their ground state (8 atoms, 75 k-points, further k-points of its own for the field's response): 59 s on 16 vCPUs (Intel Xeon).", "phono3py and FourPhonon, phonon Boltzmann transport with three-phonon scattering and randomly sampled four-phonon processes, after a fit of force constants to given forces (8 atoms, 1,386 three-phonon q-points): 5.2 min on 16 vCPUs (Intel Xeon).", "Together these used 15 vCPU-hours."]}}